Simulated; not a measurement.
{"formula": "VNi9Sb2", "space_group": "P4/mmm", "property": "electric field gradients and quadrupole couplings", "method": {"name": "r²SCAN", "program": "our DFT code", "known_error": "In our tests on 74 crystals, none a known magnet or with a U, 83 quadrupole couplings lay typically 10% from the measured ones, but small ones can be far off, and in four salts with nearly degenerate d orbitals Fe's Mössbauer splittings were mostly 1.6 to 3 times too large."}, "notes": ["The gradients are for atoms at rest. Vzz is the tensor's principal value of largest size. A coupling is the size of eQVzz/h, for the isotope's tabulated quadrupole moment Q (Stone, IAEA, INDC(NDS)-0833, 2021). A site's number counts its element's sites in the structure's order.", "Spin–orbit coupling is left out, which can move the gradients at and beside Sb. In our tests it moved some heavy elements' by next to nothing, and Bi's in Bi₂Se₃ by over half.", "The gradient at Ni1, Ni2, Ni3 and Ni4 is less sure than the known error says. In our repeats of gradients over 0.3 × 10²¹ V/m² that passed our other checks, our DFT code's and VASP's sizes differed by over a quarter at 17 of 48 sites of Ni and 12 of 44 of Ir, against 4% of all others.", "The gradients are those of the magnetic state, whose order, uneven filling of the orbitals or slight distortion can give a site a gradient or an asymmetry that the structure's symmetry forbids. Where it makes a site's atoms differ, the largest is given. An NQR line leaves out the hyperfine field of that order, which would split it."], "caution": "Some of these results are doubtful; see the notes after them.", "structure": {"cell": {"a": 3.641, "c": 10.899}, "sites": [["V", "1a", 0, 0, 0], ["Ni", "1c", 0.5, 0.5, 0], ["Ni", "2e", 0, 0.5, 0.5], ["Ni", "2h", 0.5, 0.5, 0.3264], ["Ni", "4i", 0, 0.5, 0.1516], ["Sb", "2g", 0, 0, 0.3282]], "relaxed_in": "r²SCAN", "starting_structure": "a calculated one from the Alexandria database"}, "values": {"sites": {"V": {"Vzz_1e21_V_per_m2": 1.03, "asymmetry": 0.0, "isotope": "51V", "quadrupole_coupling_size_MHz": 1.3, "highest_NQR_line_MHz": 0.278}, "Ni1": {"Vzz_1e21_V_per_m2": -4.57, "asymmetry": 0.0, "isotope": "61Ni", "quadrupole_coupling_size_MHz": 17.9, "highest_NQR_line_MHz": 8.96}, "Ni2": {"Vzz_1e21_V_per_m2": -5.09, "asymmetry": 0.09, "isotope": "61Ni", "quadrupole_coupling_size_MHz": 19.9, "highest_NQR_line_MHz": 9.98}, "Ni3": {"Vzz_1e21_V_per_m2": -5.4, "asymmetry": 0.0, "isotope": "61Ni", "quadrupole_coupling_size_MHz": 21.2, "highest_NQR_line_MHz": 10.6}, "Ni4": {"Vzz_1e21_V_per_m2": -4.53, "asymmetry": 0.49, "isotope": "61Ni", "quadrupole_coupling_size_MHz": 17.7, "highest_NQR_line_MHz": 9.21}, "Sb": {"Vzz_1e21_V_per_m2": 2.81, "asymmetry": 0.0, "Vzz_axis": "along c", "isotope": "121Sb", "quadrupole_coupling_size_MHz": 36.9, "highest_NQR_line_MHz": 11.1}}}, "ground_state": {"method": "r²SCAN", "program": "our DFT code", "energy_above_hull_meV_per_atom": 41, "magnetic_order": "antiferromagnetic", "kind_of_order_is_decided_in_this_method": false}, "notes_on_the_results": {"notes": ["By Löwdin's projections, Sb's p orbital along the axis of Vzz holds 1.24 electrons, and the two across it 1.23 each on average. These counts move charge from anions to cations, so they compare only between sites with like neighbours, and to about 0.03 electron. In our tests an imbalance of under 0.2 electron followed the gradient poorly.", "At V, Ni1, Ni2, Ni3 and Ni4, a coarser mesh of k-points may change the gradient by up to a quarter, or by 0.04 × 10²¹ V/m² where it is small.", "The remaining notes are on the crystal's structure and ground state.", "The magnetic order is undecided, since the lowest states are too close to rank with confidence. DFT often gives a metal weak moments that the real one lacks, so this one's may not be real."]}, "run_times": {"this_property": ["Our DFT code, r²SCAN single point with electric field gradients, 2 runs (24 atoms, spin-polarised): 93 s (392 k-points) and 2.1 min (676 k-points) on 16 vCPUs (Intel Xeon).", "Our DFT code, r²SCAN single point (24 atoms, 392 k-points, spin-polarised): 2.5 min on 16 vCPUs (Intel Xeon).", "Together these used 98 vCPU-minutes."]}}